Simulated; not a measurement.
{"formula": "Co2Sn3Te3", "space_group": "R-3", "property": "band gap under pressure", "method": {"name": "r²SCAN, from cells of slightly less and more volume with the shape and atoms relaxed, at 0 K", "program": "dft", "known_error": "In our tests of r²SCAN on nine mostly stiff crystals without moments, the gap's dE/d ln V was on average 1.0 eV from the measured one and its dE/dP 7 meV per GPa, though a soft crystal's error per GPa can be many times that."}, "notes": ["The slopes leave out spin–orbit coupling, which can change them."], "caution": "The crystal's structure or ground state is in some doubt; see the notes after the results.", "structure": {"cell": {"a": 12.929, "c": 15.806}, "sites": [["Co", "6c", 0, 0, 0.2478], ["Co", "18f", 0.0007, 0.4986, 0.7538], ["Sn", "18f", 0.0047, 0.1635, 0.661], ["Sn", "18f", 0.0508, 0.2687, 0.9483], ["Te", "18f", 0.0115, 0.8376, 0.8341], ["Te", "18f", 0.0558, 0.4505, 0.1049]], "relaxed_in": "r²SCAN", "starting_structure": "a calculated one from the Materials Project"}, "values": {"gap_slope_with_pressure_meV_per_GPa": 24.2, "gap_slope_with_log_volume_eV": -1.93, "least_direct_gap_slope_with_log_volume_eV": -2.31, "hydrostatic_bulk_modulus_GPa": 79.7}, "ground_state": {"method": "r²SCAN", "program": "dft", "energy_above_hull_meV_per_atom": 0, "band_gap_eV": 0.73, "band_gap_with_spin_orbit_eV": 0.7, "magnetic_order": "none"}, "notes_on_the_results": {"notes": ["With 2% less and more volume (steps of 0.02 in ln V), and the shape and atoms relaxed, the pressure changes by +1.67 and −1.52 GPa, which is a bulk modulus of 79.7 GPa. Each 1% of volume changes a by 0.34% and c by 0.31%.", "The r²SCAN gap changes by +39 meV when squeezed and by −38 meV when stretched, so dE/d ln V is −1.93 eV and dE/dP is 24.2 meV per GPa.", "The least direct gap changes by +48 meV when squeezed and by −45 meV when stretched, so its dE/d ln V is −2.31 eV and its dE/dP is 29.0 meV per GPa.", "The remaining notes are on the crystal's structure and ground state.", "Without spin–orbit coupling, a narrow gap in r²SCAN of a compound of Sb, Te, Hg or Tl can be too wide as well as too narrow."]}, "run_times": {"this_property": ["r²SCAN relaxation in a fixed cell, 5 runs (32 atoms, 54 k-points): from 21 s (1 step) to 49 s (4 steps) on 16 vCPUs (AMD EPYC), summing to 2.8 min.", "r²SCAN single point with band energies, 3 runs (32 atoms, 32 k-points): from 17 s (bands at 10 k-points) to 18 s (bands at 9 k-points) on 16 vCPUs (AMD EPYC), summing to 52 s.", "Together these used 59 vCPU-minutes."]}}